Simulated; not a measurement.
{"formula": "Na3MoO4Cl", "space_group": "P4/nmm", "property": "lattice thermal conductivity", "of": {"temperature_K": 600}, "method": {"name": "the phonons' Boltzmann equation with three-phonon, four-phonon and isotope scattering, and wave-like tunnelling between branches, on forces from r²SCAN", "program": "The DFT code, phono3py 4.13 and FourPhonon 1.3, with our own scripts for the force constants", "known_error": "In our tests near 300 K, some in PBEsol, crystals that were too anharmonic for this method or had imaginary modes came out at 0.3 to 4 times the measured value."}, "notes": ["An element's sites are numbered in the order in which the structure lists them.", "Wavevectors q are in the reciprocal axes of the conventional cell.", "The remaining notes are on the crystal's structure and ground state.", "In a wide-gap oxide of Ti, V, Nb, Ta, Mo or W, the gap in r²SCAN is typically 0 to 15% below the measured edge of absorption, by our tests."], "caution": "Some of these results are doubtful; see the notes after them.", "values": {"conductivity_W_per_m_K": null}, "structure": {"origin_choice": 2, "cell": {"a": 7.456, "c": 5.304}, "sites": [["Na", "2c", 0.25, 0.25, 0.3566], ["Na", "4d", 0, 0, 0], ["Mo", "2b", 0.75, 0.25, 0.5], ["O", "8i", 0.25, 0.5602, 0.299], ["Cl", "2c", 0.25, 0.25, 0.8415]], "relaxed_in": "r²SCAN", "starting_structure": "a measured one from the Crystallography Open Database"}, "ground_state": {"method": "r²SCAN", "program": "dft", "energy_above_hull_meV_per_atom": 1, "magnetic_order": "none"}, "notes_on_the_results": {"notes": ["The conductivity isn't settled, since the calculation gives its phonons a mean width of 19.3% of their frequencies, counting none as over 100%, which is too wide for the method, whose limit is 8%. That width may be the method's error, since the crystal has stiff bonds, with phonons up to 918 cm⁻¹, and where such bonds swing, as in a molecular ion, this method can overstate four-phonon scattering. Without four-phonon scattering, whose calculated rates are unsure once they are so high, the mean width would be 7.3%. The fitted force constants give no imaginary phonon.", "The solution itself came to 0.78 W/(m K), as a mean over directions. That and the figures below may be far off, and count as no values. In our tests, crystals that were too anharmonic mostly came out at 0.4 to 0.9 times their measured conductivities, but CuI at 4 times. The force constants were fitted to the forces in 66 randomly displaced supercells, with Born charges found by perturbation theory with r²SCAN.", "By direction, the solution came to 0.81 W/(m K) in the plane of a and b, and 0.72 along c.", "The heat capacity is 2.37 MJ/(m³ K). In displacements as large as classical thermal motion's, the cubic forces are 24% of the harmonic ones. The strongest bonds set that figure, which says little of a loosely held atom. Over all the modes, most of which carry little heat, the phonons' widths are on average 19.3% of their frequencies, and would be 7.3% without four-phonon scattering. Four-phonon collisions make 34% of the scattering of those that carry the heat.", "Half of the heat is carried by phonons below 58 cm⁻¹, and nine tenths below 281, in a spectrum that reaches 918 and whose widest gap runs from 388 to 816. Half is carried by free paths of over 2.3 nm, in modes that hold 1.4% of the heat capacity. Half is carried by phonons that are faster than 2.4 km/s, and half by those that live longer than 0.94 ps. These medians follow whichever modes still carry the heat, so more scattering can raise them.", "By frequency, in steps of 100 cm⁻¹ from zero, the shares of the heat are 71, 13, 7, 3, 0, 0, 0, 0 and 6%. By branch, counted from the lowest at each wavevector, the first 6 carry 19, 24, 20, 3, 3 and 1%, and the other 48 together 31%.", "These are the 8 modes with the largest shares of the heat on this mesh of 441 wavevectors, each with its number of equivalent wavevectors, its frequency, speed and lifetime, and their joint share: branch 2 at q = (1/7, 0, 1/9), ×8, 27 cm⁻¹, 2.8 km/s, 5.6 ps, 4.7%; branch 3 at q = (1/7, 0, 0), ×4, 32 cm⁻¹, 4.8 km/s, 3.4 ps, 4.6%; branch 3 at q = (1/7, 0, 1/9), ×8, 44 cm⁻¹, 4.4 km/s, 1.3 ps, 2.7%; branch 3 at q = (1/7, 1/7, 0), ×4, 44 cm⁻¹, 4.7 km/s, 2.3 ps, 2.6%; branch 2 at q = (1/7, 0, 0), ×4, 18 cm⁻¹, 2.8 km/s, 4.8 ps, 2.3%; branch 1 at q = (1/7, 1/7, 1/9), ×8, 31 cm⁻¹, 2.7 km/s, 3.3 ps, 2.2%; branch 3 at q = (0, 0, 1/9), ×2, 33 cm⁻¹, 4.6 km/s, 3.1 ps, 2.2%; branch 3 at q = (1/7, 1/7, 1/9), ×8, 53 cm⁻¹, 4.3 km/s, 1.2 ps, 2.1%. The modes nearest Γ also stand for the longer waves that the mesh misses, so their shares, and those of the lowest frequencies, depend on the mesh. The four-phonon rates are sampled at random, so the lifetime and share of a mode that is scattered mostly that way can be far off.", "It would be 98% higher without four-phonon scattering, the same with one isotope of each element, and the same by relaxation times. The rise without four-phonon scattering is more than those collisions' share suggests, partly since it rests on modes with little other scattering, which are sampled coarsely. Tunnelling between modes gives 51% of it, or 0.40 W/(m K), which is left out of the shares of the heat above. Our own correction for the longest sound waves, which phono3py's mesh samples poorly, gives 6% of the conductivity. In grains of 100 nm, whose walls scatter every phonon, it is 0.76 W/(m K), or 97% as much. That includes 0.40 W/(m K) of tunnelling, which was calculated again with the walls' scattering added to the modes' widths. Of the heat in those grains, tunnelling aside, half is carried below 61 cm⁻¹ and nine tenths below 299, and the lowest three branches carry 61%. With tunnelling, the conductivity within such a grain is 0.79 W/(m K) along a, 0.79 along b and 0.70 along c. Tunnelling isn't calculated again for the mean values without four-phonon scattering and with one isotope of each element, but is held at 0.40 W/(m K).", "By the fitted force constants, the lowest optical mode at Γ is 86 cm⁻¹, moving the atoms mostly along c, with 60% of its kinetic energy on Mo and 40% on O; and the lowest mode of the waves that double the cell, at X, is 56 cm⁻¹, moving the atoms mostly along c, with 39% of its kinetic energy on Mo, 26% on O, 22% on Na (16% on Na2) and 13% on Cl. A mode can be low because its atoms are heavy, so these shares needn't show which atom is held most loosely.", "At 600 K its phonons are strongly damped. Heat then also shifts their frequencies, which is left out, and can change the value by a third or more. The widths and the four-phonon share may be too high, and the conductivity too low, since the crystal has stiff bonds, with phonons up to 918 cm⁻¹, and where such bonds swing, as in a molecular ion, this method can overstate four-phonon scattering.", "A separate calculation of its harmonic spectrum, by frozen waves, found no imaginary mode at its own wavevectors."]}, "run_times": {"this_property": ["Drawing of randomly displaced supercells: 1 s on 4 vCPUs (AMD EPYC).", "r²SCAN single point, 60 runs: from 7 s (90 atoms, 2 k-points) to 20 s (90 atoms, 2×2×2 k-mesh) on 16 vCPUs, summing to 11 min.", "r²SCAN single point, 10 runs: from 13 s to 20 s (both of those: 54 atoms, 4 k-points) on 4 vCPUs (AMD EPYC), summing to 2.6 min.", "r²SCAN DFPT permittivity and Born charges with their ground state (18 atoms, 45 k-points, further k-points of its own for the field's response): 10 s on 16 vCPUs (Intel Xeon).", "phono3py and FourPhonon, phonon Boltzmann transport with three-phonon scattering and randomly sampled four-phonon processes, after a fit of force constants to given forces (18 atoms, 441 three-phonon q-points): 3.1 min on 16 vCPUs (AMD EPYC).", "Together these used 3.8 vCPU-hours."]}}